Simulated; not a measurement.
{"formula": "LiEuSiO4", "space_group": "P2_1/c", "property": "magnetic ground state among collinear orders", "method": {"name": "r²SCAN", "program": "dft", "known_error": "On compounds whose moments are Eu's in our tests, it told rightly whether a magnet has a net moment or is an antiferromagnet in 40 of 65, gave a net moment to 25 of the 51 antiferromagnets, and gave moments to all 6 that have no magnetic order. Its competing phases and elements may have used any of our builds. Put on one zero, their energies agreed within 0.13 meV per atom in nine of ten, but about one magnetic run in fifty ended in another state."}, "notes": ["The moments are spins alone, and a site's is that within a sphere whose radius is about 0.4 of its atom's shortest bond.", "A label such as O2 counts that element's sites, in the structure's order.", "r²SCAN puts Eu's filled 4f levels too high, which narrows the gap of a compound of divalent Eu or closes it, and its volume can be 5% too small. It also binds trivalent Eu too weakly, by about 0.6 eV for each Eu atom beyond its usual error, in our test against measurement.", "Beside the open 4f shell of trivalent Ce, Eu or Yb, the gap in r²SCAN usually opens at the 4f levels, and was 4 to 8 times too narrow in our tests on five oxides."], "caution": "Some of these results are doubtful; see the notes after them.", "structure": {"cell": {"a": 5.488, "b": 6.252, "c": 10.972, "beta": 112.92}, "sites": [["Li", "4e", 0.0729, 0.1341, 0.4289], ["Eu", "4e", 0.449, 0.6211, 0.6501], ["Si", "4e", 0.0899, 0.6521, 0.3577], ["O", "4e", 0.1759, 0.6624, 0.9709], ["O", "4e", 0.2195, 0.0673, 0.9429], ["O", "4e", 0.2313, 0.6609, 0.251], ["O", "4e", 0.229, 0.1399, 0.2218]], "relaxed_in": "r²SCAN", "starting_structure": "a guess, made by putting other elements into another crystal's structure, and relaxing or resizing it with learned potentials"}, "values": {"magnetic_order": "ferromagnetic", "kind_of_order_is_decided_in_this_method": false, "net_moment_μB_per_formula_unit": 6.0, "magnetisation_T": 0.81, "site_moments_μB": {"Eu": 5.96, "O2": -0.04, "O3": -0.03, "O4": -0.03}, "list_of_orders": [{"order": "parallel spins", "energy_meV_per_magnetic_atom": 0}, {"order": "spins opposed in half of the Eu–Eu pairs at 3.73 Å and none at 4.98 Å", "energy_meV_per_magnetic_atom": 0.6}, {"order": "spins opposed in none of the Eu–Eu pairs at 3.73 Å and all at 4.98 Å", "energy_meV_per_magnetic_atom": 1.0}, {"order": "spins opposed in all of the Eu–Eu pairs at 3.73 Å and all at 4.98 Å", "energy_meV_per_magnetic_atom": 1.0}]}, "ground_state": {"method": "r²SCAN", "program": "dft", "energy_above_hull_meV_per_atom": 5}, "notes_on_the_results": {"notes": ["By their coarse meshes of k-points, the list's energies can be several meV off.", "Learned potentials relaxed some other structures of this formula and put them higher, and DFT didn't calculate them, so one may still be lower.", "Its Eu has a moment of about 6 μB, which marks it as trivalent, or nearly so. The real trivalent ion has no moment in its ground state, since its orbital moment, which is left out here, cancels its spin. r²SCAN also puts its one empty majority-spin 4f level at or just above the Fermi level, which closes any real gap or makes it far too narrow.", "The magnetic order is undecided, since the lowest states are too close to rank with confidence. One of them has opposed spins and no net moment, and the values are for another.", "This is the lowest state found from 13 collinear starts. The list's distances and energies, per Eu, are from rougher runs with fewer k-points, on the structure relaxed from parallel spins. With the full k-points, and relaxed only where that promised a gain, the best other state lies 0.6 meV per Eu higher. The gap depends on the order: in r²SCAN and on the same k-points, another state, with opposed spins and no net moment, has a gap that is 0.05 eV wider. In the rougher runs, an opposed order at +1.7 meV per Eu has a gap in r²SCAN that is 0.16 eV wider than parallel spins'. The list leaves out further states, from +1.0 up."]}}